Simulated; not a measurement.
{"formula": "Cs4PbBr6", "space_group": "R-3c", "property": "the optical frequencies, with the atoms that move in each", "method": {"name": "lattice dynamics at Γ, starting from the crystal as relaxed in HSE06+D3", "program": "our DFT code", "run_in": "HSE06+D3", "as_run": ["Our DFT code calculated the vibrations at Γ by perturbation theory in HSE06+D3, for the relaxed crystal. The force constants come from a coarser k-mesh than usual, and are corrected by the change that r²SCAN shows between the two."], "in_general": "The harmonic frequencies at the zone centre of the primitive cell are calculated in the ground state's own method and magnetic order, for a metal or an insulator. They leave out the longitudinal shift, anharmonicity and the rest of the zone, so they can't show that a crystal is stable. Against 15 or more crystals' measurements, r²SCAN's and HSE06's highest frequency was typically 2 or 3% off, more if soft. Our DFT code gives the force constants, or VASP the forces on displaced atoms, from which our own scripts take them. The scripts impose the crystal's symmetry and the acoustic sum rule, and find the modes."}, "notes": ["Our DFT code calculated the vibrations at Γ by perturbation theory in HSE06+D3, for the relaxed crystal. The force constants come from a coarser k-mesh than usual, and are corrected by the change that r²SCAN shows between the two."], "caution": "Some of these results are doubtful; see the notes after them.", "structure": {"cell": {"a": 13.516, "c": 17.118}, "sites": [["Cs", "6a", 0, 0, 0.25], ["Cs", "18e", 0.3767, 0, 0.25], ["Pb", "6b", 0, 0, 0], ["Br", "36f", 0.0302, 0.1953, 0.3975]], "relaxed_in": "HSE06+D3", "starting_structure": "a measured one from the Crystallography Open Database"}, "values": {"lowest_optical_vibration_at_Γ_in_cm⁻¹": 19, "highest_vibration_at_Γ_without_the_longitudinal_shift_in_cm⁻¹": 128}, "notes_on_the_results": {"notes": ["Optical vibrations at Γ in cm⁻¹, each with the element that has the largest share of its kinetic energy: 19 (×2, 66% Cs), 35 (×2, 44% Br), 37 (39% Pb), 38 (×2, 62% Cs), 39 (80% Cs), 41 (52% Cs), 41 (×2, 74% Cs), 41 (69% Cs), 46 (×2, 82% Cs), 46 (54% Cs), 47 (57% Br), 50 (×2, 79% Cs), 51 (×2, 58% Cs), 51 (70% Br), 56 (53% Cs), 57 (63% Br), 58 (×2, 52% Cs), 61 (×2, 83% Cs), 63 (82% Br), 66 (×2, 82% Br), 67 (×2, 89% Br), 67 (61% Cs), 70 (61% Br), 73 (×2, 55% Br), 74 (×2, 65% Br), 76 (86% Cs), 76 (×2, 85% Br), 79 (×2, 94% Br), 86 (×2, 66% Br), 88 (×2, 74% Br), 89 (58% Br), 89 (99% Br), 90 (96% Br), 92 (×2, 48% Br), 99 (54% Cs), 101 (54% Br), 102 (47% Cs), 107 (×2, 99% Br), 109 (×2, 59% Br), 112 (×2, 98% Br), 126 (99% Br), 128 (100% Br). In a polar crystal these are the transverse frequencies.", "The lowest frequency is too near zero to tell whether the crystal would distort, since for such a vibration a real one under 20 cm⁻¹ can't be told from an imaginary one.", "Each element's frequency in cm⁻¹, if one of its atoms moved in every primitive cell, all in step, with the other atoms held, as a root mean square over sites and directions: Cs 58, Pb 73 and Br 80. The root mean square of all the frequencies at Γ, with the three acoustic ones as zero, is 72 cm⁻¹."], "on_the_method": {"caveats": ["The lowest frequency is too near zero to tell whether the crystal would distort, since for such a vibration a real one under 20 cm⁻¹ can't be told from an imaginary one."]}}, "run_times": {"this_calculation": ["Our DFT code, HSE06+D3 DFPT Γ-point phonons with their ground state (22 atoms, 4 k-points): 1.8 min on 32 vCPUs (Intel Xeon).", "Our DFT code, r²SCAN DFPT Γ-point phonons with their ground state, 2 runs (22 atoms): 32 s (4 k-points) and 64 s (3×3×3 k-mesh) on 16 vCPUs.", "Together these used 84 vCPU-minutes."]}}